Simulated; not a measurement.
{"title": "On InF₃(01-12), one In atom takes 2 acac in exchange for the surface's halide", "sort": "ligand exchange", "process": "A model of a step in thermal atomic layer etching. Materials and reagents are varied systematically, so this pair needn't be a known or workable etch.", "surface": "InF₃(01-12). The reacting atom is one of the top In atoms, chosen for its low coordination. It starts with 6 F as neighbours, of which no F is terminal.", "notation": "Each energy is that of its equation's right side less the left, so it's negative where energy is released. What isn't in square brackets is a gas. acac is acetylacetonate.", "series": [{"series": "On fluorides and fluorinated surfaces, a metal atom takes 2 acac in exchange for the surface's halide", "what_changes": "the surface", "here": "InF₃(01-12)"}, {"series": "On InF₃(01-12), one In atom takes 2 of an anionic ligand in exchange for the surface's halide", "what_changes": "the ligand", "here": "acac"}, {"series": "On InF₃(01-12), one In atom takes one acac after another", "what_changes": "their number", "here": 2}], "method": {"slab": "The slab was cut from the crystal, at r²SCAN+rVV10's lattice, as a stoichiometric and nonpolar one whose ending the learned potential PET-MAD chose. Both its sides were relaxed in r²SCAN+rVV10 before its lowest atoms were held. As it relaxed, the face rebuilt itself, so that its top octahedra share edges in pairs, and none has a terminal F. For this record DFT relaxed all but the 24 held atoms of the slab's 96 (In₂₄F₇₂), in a periodic cell of 11.46 by 11.74 Å at 61° (1.17 nm²) that is 30 Å high.", "dft": "Plane-wave PAW DFT in our DFT code, with a cutoff of 570 eV (around which the plane waves fade out), the Γ point alone, Gaussian smearing of 0.02 eV and a dipole correction. Each gas is one molecule in a box, at the same cutoff. Structures were converged on r²SCAN+rVV10's own forces, to 0.03 eV/Å unless a doubt says otherwise, by our optimiser, in which a learned potential only chooses the next point. Each energy is then a single point with a search for lower electronic states, magnetic ones included. The values in HSE06-D3(BJ), rev-vdW-DF2, RPBE and ωB97M-V are such single points on r²SCAN+rVV10's structures, and not those methods' own minima or saddles. RPBE has no dispersion term, so can put a state that dispersion binds, as it does a large adsorbed molecule, far too high.", "search": "Each changed surface was searched with the potential PET-MAD-S 1.6, learned from r²SCAN without spin, with D3(BJ) added, in 144 to 480 relaxations from random starts, short hot dynamics, ligands placed anew and hops of anions. Only forms in which every ligand is whole and bonded to the reacting atom, and no other metal atom has moved by over 1.6 Å, were counted. Those counts include a deeper search, from new starts and with more moves of anions, for the surface with 2 acac on its In atom and 2 F fewer and the surface without its In atom and 3 F. The vacancy was also searched without the limit on moves, which found nothing over 0.1 eV below the given form. More starts were then made from these states' forms and their relatives' (with other ligands, or more or fewer, on this slab or a like one), and most were first relaxed and ranked with a second learned potential. Such a start led DFT to the given form of [the surface without its In atom and 3 F]. This record's counts and times leave out that ranking, and the starts that weren't kept. Molecules' shapes and spins were searched with the learned potential OrbMol-v2. DFT relaxed the lowest one or few of each, and its own lowest is given. A lower form may exist.", "crystal": "The bulk crystal is InF₃ in the space group R-3c, relaxed in r²SCAN+rVV10, with a 5×5×5 mesh of k-points."}, "known_errors": ["This sort missed our check against the temperatures at which chlorosilanes and TiCl₄ begin to etch fluoride powders, which tests only an order. Over 17 cases, the energy of an atom's whole removal from one flat face in r²SCAN+rVV10 put 28 of 38 like pairs (74%) in the measured order, where the mark was 75% and chance gives 50%. Those cases rest on seven slabs, and no other ligand or sort of surface was tested.", "A search with twice the effort and another seed led DFT to a form of one of the changed surfaces over 0.1 eV lower in 11 of 46 repeated cases (by up to 1.33 eV). Those repeats were made without any deeper search. On halides, slabs with 1.5 to 2.1 times the atoms changed 12 cases' energies by 0.076 eV on average (2.1% of their mean size), and by at most 0.22. VASP, on the same structures and where it found the same total moments, changed 26 cases' energies by 0.035 eV on average (1.3% of their mean size), and by at most 0.18. A finer k-mesh changed 24 cases' energies by 0.007 eV on average (0.2% of their mean size), and by at most 0.08.", "With two or more ligands on the atom, one search alone can miss a far lower form. ", "Molecules and crystals passed our check of the changes between like cases, against measured or tabulated enthalpies, which include the vibrations that these energies lack. r²SCAN+rVV10's mean errors, with their shares of the enthalpies' mean size, were 0.17 eV (5%) for 19 sublimations of halides, 0.10 eV (9%) for 13 gaseous dimers and adducts, 0.31 eV (33%) for 9 gas reactions that each exchange two to four F for Cl (half of it from InF₃ alone) and 0.33 eV (35%) for 4 reactions that form gaseous acetylacetonates. In the first two groups its values mostly lie above the enthalpies. On r²SCAN+rVV10's structures the four shares were 4, 8, 50 and 52% in HSE06-D3(BJ); 11, 10, 39 and 46% in rev-vdW-DF2; 43, 42, 41 and 53% in RPBE; 4, 5, 35 and 24% in ωB97M-V.", "Energies are electronic ones, extrapolated to no smearing, with no zero-point, thermal or entropy terms and no spin–orbit coupling. They hold for this slab and coverage, and the slab's size wasn't varied for this case.", "These are differences between minima. No barrier was calculated, nor any decomposition of the ligands, and each gas is the one written molecule, though some would condense or form larger ones."], "doubts": ["Some of these results are doubtful; see the notes after them."], "values": [{"quantity": "energy to take up the last ligand from its acid", "definition": "[the surface with 1 acac on its In atom and 1 F fewer] + Hacac → [the surface with 2 acac on its In atom and 2 F fewer] + HF", "eV": {"r²SCAN+rVV10": 0.08, "HSE06-D3(BJ)": 0.06, "rev-vdW-DF2": 0.14, "RPBE": 1.22, "ωB97M-V": -0.02}, "agreement": "The 4 methods with dispersion lie on both sides of zero, and span 0.16 eV. RPBE, without dispersion, has the same sign as r²SCAN+rVV10."}, {"quantity": "energy for the atom to leave with its ligands", "definition": "[the surface with 2 acac on its In atom and 2 F fewer] → [the surface without its In atom and 3 F] + InF(acac)₂", "eV": {"r²SCAN+rVV10": 3.84, "HSE06-D3(BJ)": 3.46, "rev-vdW-DF2": 2.98, "RPBE": 0.21, "ωB97M-V": 3.75}, "agreement": "The 4 methods with dispersion agree on the sign, and span 0.86 eV, or 22% of r²SCAN+rVV10's value. RPBE, without dispersion, has the same sign as r²SCAN+rVV10."}, {"quantity": "energy for the atom to leave as its plain halide", "definition": "[the starting surface] → [the surface without its In atom and 3 F] + InF₃", "eV": {"r²SCAN+rVV10": 4.86, "HSE06-D3(BJ)": 4.41, "rev-vdW-DF2": 3.85, "RPBE": 2.49, "ωB97M-V": 4.68}, "agreement": "The 4 methods with dispersion agree on the sign, and span 1.01 eV, or 21% of r²SCAN+rVV10's value. RPBE, without dispersion, has the same sign as r²SCAN+rVV10."}, {"quantity": "energy of the whole removal from this site", "definition": "[the starting surface] + 2 Hacac → [the surface without its In atom and 3 F] + InF(acac)₂ + 2 HF", "eV": {"r²SCAN+rVV10": 3.51, "HSE06-D3(BJ)": 3.11, "rev-vdW-DF2": 2.8, "RPBE": 1.8, "ωB97M-V": 3.25}, "agreement": "The 4 methods with dispersion agree on the sign, and span 0.71 eV, or 20% of r²SCAN+rVV10's value. RPBE, without dispersion, has the same sign as r²SCAN+rVV10."}, {"quantity": "energy of the whole removal from the bulk crystal", "definition": "[one In atom's share of the bulk crystal] + 2 Hacac → InF(acac)₂ + 2 HF", "eV": {"r²SCAN+rVV10": 2.32, "HSE06-D3(BJ)": 2.03, "rev-vdW-DF2": 1.89, "RPBE": 1.26, "ωB97M-V": 2.08}, "agreement": "The 4 methods with dispersion agree on the sign, and span 0.43 eV, or 19% of r²SCAN+rVV10's value. RPBE, without dispersion, has the same sign as r²SCAN+rVV10."}, {"quantity": "energy to take up the last ligand from another reagent", "definition": "[the surface with 1 acac on its In atom and 1 F fewer] + Sn(acac)₂ → [the surface with 2 acac on its In atom and 2 F fewer] + SnF(acac)", "eV": {"r²SCAN+rVV10": -0.14, "HSE06-D3(BJ)": -0.17, "rev-vdW-DF2": -0.13, "RPBE": 0.66, "ωB97M-V": -0.16}, "agreement": "The 4 methods with dispersion agree on the sign, and span 0.04 eV, or 29% of r²SCAN+rVV10's value. RPBE, without dispersion, has the opposite sign to r²SCAN+rVV10."}, {"quantity": "energy of the whole removal from this site by that reagent", "definition": "[the starting surface] + 2 Sn(acac)₂ → [the surface without its In atom and 3 F] + InF(acac)₂ + 2 SnF(acac)", "eV": {"r²SCAN+rVV10": 3.05, "HSE06-D3(BJ)": 2.65, "rev-vdW-DF2": 2.27, "RPBE": 0.67, "ωB97M-V": 2.96}, "agreement": "The 4 methods with dispersion agree on the sign, and span 0.78 eV, or 26% of r²SCAN+rVV10's value. RPBE, without dispersion, has the same sign as r²SCAN+rVV10."}], "notes": ["In the search for the surface with 2 acac on its In atom and 2 F fewer, the learned potential met a form 0.61 eV below its own lowest, in which a ligand was no longer bonded to the reacting atom, and which DFT didn't calculate. That form was passed over, so the state may be metastable.", "With 2 acac, 1 of the surface's own F has gone to a new site, and that state's energy includes this, on which the methods can differ much."], "states": {"about": "All of these are r²SCAN+rVV10's, unless a key names another method. An atom's number is its place in the cell, and a bonded neighbour is any atom within about 1.3 times the sum of the covalent radii. A slab's gap and edges are those of the whole thin slab at its k-points, surface states and underside included, so they aren't the material's own. Where a molecule has no bound empty level, its LUMO is a state of its box. The dipole is the whole cell's, and is positive where its positive end is on top. Numbers differ from state to state. Positions are those of the reacting atom, its ligands and their bonded neighbours, or of the atoms around a vacancy, with the vacuum along +z.", "each": [{"state": "the starting surface", "formula": "In₂₄F₇₂", "bonded_neighbours_Å": {"In22": "F41 2.08, F42 2.08, F74 2.09, F86 2.09, F88 2.10, F91 2.13"}, "bonds_that_tie_it_to_the_surface_Å": {"In22": [2.08, 2.08, 2.09, 2.09, 2.1, 2.13]}, "bader_charges_e": {"In22": 2.23}, "gap_eV": {"r²SCAN+rVV10": 4.75, "HSE06-D3(BJ)": 6.19}, "band_edges_from_the_vacuum_eV": {"r²SCAN+rVV10": {"highest_filled": -9.62, "lowest_empty": -4.87}, "HSE06-D3(BJ)": {"highest_filled": -10.73, "lowest_empty": -4.55}}, "dipole_e_Å": -0.01, "positions_Å": "In22 2.01 -0.08 14.93; F41 0.46 1.10 15.64; F42 1.37 0.62 13.08; F74 3.32 1.38 15.64; F86 3.42 -1.03 13.72; F88 0.45 -1.48 14.90; F91 3.22 -1.28 16.20"}, {"state": "the surface with 1 acac on its In atom and 1 F fewer", "formula": "In₂₄C₅H₇O₂F₇₁", "other_starts_relaxed_by_dft_lie_higher_by_eV": [0.0, 0.12, 0.3], "bonded_neighbours_Å": {"In22": "F42 2.05, F90 2.07, F41 2.08, F87 2.11, F74 2.12, O96 2.12"}, "bonds_that_tie_it_to_the_surface_Å": {"In22": [2.05, 2.07, 2.08, 2.11, 2.12]}, "ligands'_bonds_to_metal_atoms_Å": ["acac: O96–In22 2.12, O96–In24 2.53, O102–In24 2.12"], "rise_from_its_starting_place_Å": -0.03, "bader_charges_e": {"In22": 2.21, "O96": -1.24, "O102": -1.22, "sum over the ligands": -0.61}, "gap_eV": {"r²SCAN+rVV10": 2.39, "HSE06-D3(BJ)": 3.2}, "dipole_e_Å": 0.65}, {"state": "the surface with 2 acac on its In atom and 2 F fewer", "formula": "In₂₄C₁₀H₁₄O₄F₇₀", "other_starts_relaxed_by_dft_lie_higher_by_eV": [0.0, 0.14, 0.27], "bonded_neighbours_Å": {"In22": "F42 2.06, F74 2.09, F87 2.09, F41 2.09, O109 2.09, O101 2.30"}, "bonds_that_tie_it_to_the_surface_Å": {"In22": [2.06, 2.09, 2.09, 2.09]}, "ligands'_bonds_to_metal_atoms_Å": ["acac: O95–In20 2.08, O101–In20 2.26, O101–In22 2.30", "acac: O109–In22 2.09, O115–In24 2.09"], "rise_from_its_starting_place_Å": 0.11, "bader_charges_e": {"In22": 2.19, "O95": -1.21, "O101": -1.23, "O109": -1.24, "O115": -1.23, "sum over the ligands": -1.22}, "gap_eV": {"r²SCAN+rVV10": 2.1, "HSE06-D3(BJ)": 2.92}, "band_edges_from_the_vacuum_eV": {"r²SCAN+rVV10": {"highest_filled": -5.73, "lowest_empty": -3.63}, "HSE06-D3(BJ)": {"highest_filled": -6.21, "lowest_empty": -3.29}}, "dipole_e_Å": 0.74, "positions_Å": "In20 4.73 2.37 14.93; In22 1.78 -0.12 15.05; In24 4.62 -2.43 15.00; F41 0.02 0.95 15.41; F42 1.51 0.57 13.12; F74 3.69 -0.65 14.39; F87 0.36 -1.63 14.73; O95 5.24 3.42 16.66; C96 4.50 3.71 17.63; C97 5.01 4.76 18.56; C98 3.26 3.11 17.90; C99 2.61 2.08 17.24; C100 1.45 1.47 17.98; O101 2.94 1.58 16.07; H102 6.07 4.92 18.37; H103 4.83 4.50 19.60; H104 4.47 5.69 18.35; H105 2.78 3.42 18.82; H106 1.84 0.67 18.62; H107 0.69 1.07 17.33; H108 0.99 2.22 18.62; O109 2.46 -1.08 16.77; C110 2.10 -1.92 17.65; C111 0.64 -2.11 17.94; C112 3.03 -2.70 18.33; C113 4.39 -2.80 17.99; C114 5.27 -3.76 18.73; O115 4.96 -2.14 17.05; H116 0.47 -2.37 18.98; H117 0.29 -2.95 17.32; H118 0.06 -1.22 17.67; H119 2.67 -3.36 19.10; H120 6.22 -3.29 18.94; H121 5.46 -4.60 18.06; H122 4.81 -4.13 19.64"}, {"state": "Hacac", "formula": "C₅H₈O₂", "bonded_neighbours_Å": {"H1": "O8 1.03"}, "bader_charges_e": {"H1": 0.65, "O8": -1.2}}, {"state": "HF", "formula": "HF", "bonded_neighbours_Å": {"H1": "F2 0.92"}, "bader_charges_e": {"H1": 0.72, "F2": -0.72}}, {"state": "the surface without its In atom and 3 F", "formula": "In₂₃F₆₉", "other_starts_relaxed_by_dft_lie_higher_by_eV": [0.22, 0.49, 0.71, 0.75], "bonded_neighbours_Å": {"F41": "In21 2.05, In8 2.10", "In21": "F40 1.93, F34 2.05, F41 2.05, F81 2.09, F69 2.09", "F40": "In21 1.93", "F84": "In9 2.07, In23 2.17", "F72": "In20 2.10, In17 2.14", "In23": "F59 2.07, F75 2.09, F68 2.10, F87 2.10, F74 2.15, F84 2.17", "F87": "In23 2.10, In9 2.14", "In9": "F84 2.07, F77 2.09, F82 2.10, F88 2.10, F43 2.10, F87 2.14"}, "gap_eV": {"r²SCAN+rVV10": 3.93, "HSE06-D3(BJ)": 5.39}, "dipole_e_Å": -0.36, "positions_Å": "In9 -5.19 -0.58 14.92; In21 -0.12 1.24 14.42; In23 -7.16 -3.26 14.96; F40 -0.06 1.31 16.34; F41 1.30 0.51 13.12; F72 3.00 3.24 15.85; F84 -6.94 -1.30 14.07; F87 -6.02 -2.05 16.24"}, {"state": "InF(acac)₂", "formula": "InC₁₀H₁₄O₄F", "bonded_neighbours_Å": {"In1": "F2 1.96, O23 2.12, O3 2.12, O17 2.12, O9 2.12"}, "bader_charges_e": {"In1": 2.06, "F2": -0.75, "O3": -1.23, "O9": -1.23, "O17": -1.23, "O23": -1.23}, "homo_lumo_gap_eV": {"r²SCAN+rVV10": 3.74, "HSE06-D3(BJ)": 4.56}, "positions_Å": "In1 10.08 10.27 10.72; F2 9.06 11.81 11.35; O3 10.42 10.50 8.64; C4 11.40 11.10 8.08; C5 11.25 11.32 6.61; C6 12.57 11.53 8.72; C7 12.87 11.36 10.08; C8 14.18 11.86 10.61; O9 12.12 10.81 10.95; H10 12.12 11.78 6.16; H11 10.37 11.95 6.44; H12 11.04 10.36 6.12; H13 13.31 12.02 8.11; H14 14.70 11.04 11.11; H15 13.99 12.62 11.37; H16 14.82 12.27 9.83; O17 8.63 8.84 10.12; C18 8.14 7.90 10.84; C19 6.96 7.20 10.22; C20 8.60 7.50 12.09; C21 9.70 8.03 12.78; C22 10.09 7.46 14.11; O23 10.44 8.99 12.37; H24 6.59 6.39 10.84; H25 7.25 6.83 9.24; H26 6.16 7.93 10.07; H27 8.08 6.68 12.57; H28 10.02 8.25 14.86; H29 11.14 7.16 14.07; H30 9.47 6.62 14.40"}, {"state": "InF₃", "formula": "InF₃", "bonded_neighbours_Å": {"In1": "F4 1.92, F3 1.92, F2 1.92"}, "bader_charges_e": {"In1": 2.05, "F4": -0.68}}, {"state": "Sn(acac)₂", "formula": "SnC₁₀H₁₄O₄", "bonded_neighbours_Å": {"Sn1": "O8 2.15, O22 2.15, O2 2.26, O16 2.26"}, "bader_charges_e": {"Sn1": 1.45, "O22": -1.25}}, {"state": "SnF(acac)", "formula": "SnC₅H₇O₂F", "bonded_neighbours_Å": {"Sn1": "F2 1.96, O9 2.13, O3 2.13"}, "bader_charges_e": {"Sn1": 1.44, "F2": -0.76, "O9": -1.25}}]}, "notes_on_the_results": {"doubts": ["In the surface with 2 acac on its In atom and 2 F fewer the ligands come within 2.5 Å of their periodic images, so its energy is that of a crowded layer."]}, "run_times": ["r²SCAN+rVV10 relaxation in our DFT code, with the learned potential PET-MAD choosing the steps, 19 runs (92 to 122 atoms): 27 to 333 s each on 16 vCPUs (AMD EPYC, AMD EPYC 9755, Intel Xeon).", "r²SCAN+rVV10 single point in our DFT code, with a search for lower electronic states, 19 runs (92 to 122 atoms): 34 to 141 s each on 16 vCPUs (AMD EPYC, AMD EPYC 9755, Intel Xeon).", "search for low forms with the learned potential PET-MAD and D3(BJ), 7 runs (92 to 122 atoms): 1,654 to 2,732 s each on 16 vCPUs (AMD EPYC, Intel Xeon).", "search for low forms with the learned potential PET-MAD and D3(BJ) (96 atoms): 1,426 s on 32 vCPUs (AMD EPYC).", "rev-vdW-DF2 single point in our DFT code, with a search for lower electronic states, 5 runs (92 to 122 atoms): 29 to 76 s each on 16 vCPUs (AMD EPYC, AMD EPYC 9755).", "RPBE single point in our DFT code, with a search for lower electronic states, 5 runs (92 to 122 atoms): 19 to 68 s each on 16 vCPUs (AMD EPYC, AMD EPYC 9755, Intel Xeon).", "HSE06-D3(BJ) single point in our DFT code, with a search for lower electronic states, 4 runs (92 to 122 atoms): 13 to 15 s each on one H200.", "ωB97M-V single point in our DFT code, with a search for lower electronic states, 4 runs (92 to 122 atoms): 20 to 52 s each on one H200.", "search for a molecule's low forms with the learned potential OrbMol-v2, 6 runs (2 to 30 atoms): 16 to 932 s each on 8 vCPUs (AMD EPYC).", "r²SCAN+rVV10 relaxation of a molecule in our DFT code, with the learned potential OrbMol-v2 choosing the steps, 6 runs (2 to 30 atoms): 12 to 823 s each on 16 vCPUs (AMD EPYC).", "r²SCAN+rVV10 single point of a molecule in our DFT code, with a search for lower electronic states, 4 runs (2 to 16 atoms): 32 to 53 s each on 8 vCPUs (AMD EPYC).", "rev-vdW-DF2 single point of a molecule in our DFT code, with a search for lower electronic states, 4 runs (2 to 16 atoms): 18 to 34 s each on 8 vCPUs (AMD EPYC).", "RPBE single point of a molecule in our DFT code, with a search for lower electronic states, 4 runs (2 to 16 atoms): 9 to 20 s each on 8 vCPUs (AMD EPYC).", "HSE06-D3(BJ) single point of a molecule in our DFT code, with a search for lower electronic states, 3 runs (15 to 29 atoms): 13 to 19 s each on one H200.", "ωB97M-V single point of a molecule in our DFT code, with a search for lower electronic states, 4 runs (15 to 30 atoms): 21 to 38 s each on one H200.", "HSE06-D3(BJ) single point of a molecule in our DFT code, with a search for lower electronic states, 2 runs (2 to 4 atoms): 19 to 23 s each on 8 vCPUs (AMD EPYC).", "ωB97M-V single point of a molecule in our DFT code, with a search for lower electronic states, 2 runs (2 to 4 atoms): 58 to 66 s each on 8 vCPUs (AMD EPYC).", "HSE06-D3(BJ) single point in our DFT code, with a search for lower electronic states (92 atoms): 12 s on one H100.", "ωB97M-V single point in our DFT code, with a search for lower electronic states (92 atoms): 25 s on one H100.", "r²SCAN+rVV10 single point of a molecule in our DFT code, with a search for lower electronic states, 2 runs (29 to 30 atoms): 47 to 111 s each on 16 vCPUs (AMD EPYC).", "rev-vdW-DF2 single point of a molecule in our DFT code, with a search for lower electronic states, 2 runs (29 to 30 atoms): 32 to 58 s each on 16 vCPUs (AMD EPYC).", "RPBE single point of a molecule in our DFT code, with a search for lower electronic states, 2 runs (29 to 30 atoms): 17 to 34 s each on 16 vCPUs (AMD EPYC).", "HSE06-D3(BJ) single point of a molecule in our DFT code, with a search for lower electronic states (30 atoms): 14 s on one H100.", "r²SCAN+rVV10 single point of the bulk crystal in our DFT code, with a search for lower electronic states (8 atoms): 4 s on 16 vCPUs (AMD EPYC).", "rev-vdW-DF2 single point of the bulk crystal in our DFT code, with a search for lower electronic states (8 atoms): 5 s on 16 vCPUs (AMD EPYC).", "RPBE single point of the bulk crystal in our DFT code, with a search for lower electronic states (8 atoms): 4 s on 16 vCPUs (AMD EPYC).", "HSE06-D3(BJ) single point of the bulk crystal in our DFT code, with a search for lower electronic states (8 atoms): 83 s on 16 vCPUs (AMD EPYC).", "ωB97M-V single point of the bulk crystal in our DFT code, with a search for lower electronic states (8 atoms): 22 s on one H200."]}